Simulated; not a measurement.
{"material": "amorphous SiO₂/largely crystalline HfO₂ with an oxide layer of 75% Y and 25% Nb", "family": "dipole layers between amorphous silica and largely crystalline hafnia", "design": {"dopant": "Nb", "codopant": "Y", "share": 75}, "added_cations_1e14_per_cm2": {"Nb": 1.81, "Y": 5.44}, "method": "Learned potentials made this structure. NEP89 quenched the two films, and PET-MAD relaxed them, and then, with every mass set to 25 u, melted the middle of the stack at 5000 K, held it at 3200 K for 4.5 ps, cooled it to 1400 K in 9 ps and then to 100 K, and relaxed it. r²SCAN at 500 eV (PAW, Γ point, dipole correction) then relaxed it for up to 12 steps, towards 0.12 eV/Å. Atoms tagged 0 stayed where the potentials put them, and those tagged 2 moved as one body. The undoped stacks' and crystalline oxides' values were calculated beforehand in the DFT code, with the same PAW files. A threshold shift is the vacuum step of a blank, which is the same stack with a layer of HfO₂, less this stack's.", "check_against_measurements": "This method missed its check: for six elements, differences between mean shifts were 0.32 V off, where 0.25 was allowed and predicting no change gives 0.44. That supports a large change's direction, and not its size. The other quantities are unchecked. No measured shift was compared for Nb. Measured with Y alone, in other stacks: −0.14 V for 0.1 nm of its oxide, and −0.22 V for 0.7 nm (Zheng et al., IEEE Transactions on Electron Devices, 2022).", "limits": "There is no silicon channel, gate metal or fixed charge, and the layer was put at the interface by hand. The potentials have no explicit long-range electrostatics. PET-MAD's energies favour large dipoles more than r²SCAN's do, so it probably exaggerates differences between layers. The slab's free faces can set its gap. The melt's height is fixed by an assumed volume for each oxide, which the added thickness mostly repeats.", "note": "This is one small glass. Its step scatters from glass to glass by 0.6 to 1.2 V, depending on the layer, so only the mean of many is a prediction. A state's shares are as the DFT code divides it among the atoms, and another division would give other shares.", "zero_of_the_shifts": "The blank only adds HfO₂ to HfO₂, which should shift nothing, yet its vacuum step lies 0.26 ± 0.05 V from that of the stack with no layer, for an unknown cause. So the zero of these shifts is unsure by about that much, and those from the blank were mostly more negative than the measured ones.", "threshold_shift_of_all_cells_V": {"mean": -0.374, "standard_error": 0.071, "cells": 128, "mean_from_the_stack_with_no_layer": -0.109}, "r2SCAN": {"vacuum_step_hafnia_less_silica_eV": -0.775, "slab_gap_eV": 2.692, "highest_filled_state_shares": {"O": 0.96, "Si": 0.0, "Hf": 0.04, "Nb": 0.0, "Y": 0.0}, "lowest_empty_state_shares": {"O": 0.32, "Si": 0.0, "Hf": 0.06, "Nb": 0.61, "Y": 0.01}, "threshold_shift_V": -0.639, "largest_force_left_eV_per_angstrom": 0.119, "dopants": {"Nb": {"effective_coordination_number": 4.66, "oxygen_bond_angstrom": 1.922, "share_of_its_oxygens_on_Si": 0.0, "share_of_its_oxygens_on_Hf": 1.0}, "Y": {"effective_coordination_number": 4.84, "oxygen_bond_angstrom": 2.245, "share_of_its_oxygens_on_Si": 0.59, "share_of_its_oxygens_on_Hf": 0.52}}, "Si_O_Si_bridges": 40, "oxygens_on_one_Si": 16, "O_O_bonds": 0}, "structure_from_the_learned_potentials": {"cell_angstrom": [10.5, 10.5, 29.0], "elements": "O O O O O Si Si O Si Si Si O Si Si O O O Si O Si Si O O Si Si Si O O O O O Si O O O O O O O O Si O O O Si O O O O O O O O Si O O O Si Si O Si Si Si O Si O Si O O O O O Hf O O O Hf O Hf O O O O O O O Hf O O O Hf Hf O O O O Hf O O O O O O Hf Hf O Hf O Hf O O Hf O O Hf Hf O O Hf O Hf O Hf O Hf O Hf O O Hf O Hf O O Hf O O O O O O O Hf Hf Nb O Y Y O Y O O Y Y O Nb O O O O O Y O O O O", "tags": "1010110000001111001011010011000100110011101000010101110010110100101101102112222212121122122122212121111111122221112221122112111222121212212112111111111111111111111111", "positions_angstrom": [[10.133, 7.839, 10.956], [6.463, 9.793, 5.111], [0.883, 6.291, 12.565], [7.145, 3.904, 5.492], [4.824, 6.954, 12.917], [9.345, 0.713, 8.824], [5.062, 9.721, 5.949], [4.737, 3.018, 6.035], [2.286, 0.317, 6.029], [1.471, 7.931, 7.298], [6.609, 5.971, 8.384], [3.157, 4.156, 7.765], [1.715, 5.026, 11.867], [9.854, 7.06, 12.34], [1.258, 8.129, 8.897], [3.035, 4.905, 12.859], [5.326, 6.929, 8.01], [5.747, 4.28, 6.227], [1.704, 9.593, 11.026], [3.699, 2.698, 7.225], [0.547, 8.879, 10.128], [4.972, 3.108, 11.098], [3.79, 0.089, 5.393], [4.318, 5.633, 13.657], [8.681, 3.822, 6.06], [6.807, 9.943, 8.378], [9.962, 9.987, 9.631], [5.233, 9.344, 12.319], [4.597, 8.189, 5.839], [6.177, 4.528, 7.778], [0.676, 4.201, 8.404], [4.214, 2.146, 10.035], [8.748, 3.639, 7.68], [8.982, 10.395, 5.172], [0.233, 1.071, 15.678], [9.794, 8.117, 13.588], [1.889, 9.407, 6.74], [8.011, 6.479, 7.664], [9.931, 2.068, 9.54], [7.727, 0.761, 8.793], [2.165, 4.083, 9.092], [4.516, 2.015, 8.444], [7.954, 2.813, 12.781], [9.978, 0.842, 7.388], [9.97, 1.032, 5.772], [5.452, 10.163, 7.488], [8.366, 7.775, 5.349], [2.615, 2.716, 9.906], [2.732, 6.909, 7.045], [1.754, 9.606, 13.744], [0.962, 0.732, 5.165], [0.17, 0.566, 12.544], [4.609, 0.634, 10.535], [1.76, 0.012, 12.378], [9.45, 2.54, 5.413], [2.49, 1.681, 6.902], [6.721, 5.873, 9.956], [7.912, 9.303, 5.69], [5.819, 10.233, 11.124], [6.421, 9.373, 9.854], [9.066, 6.73, 6.404], [5.388, 8.356, 13.595], [4.341, 6.862, 6.7], [4.889, 5.607, 5.795], [7.267, 1.4, 13.275], [9.337, 5.275, 5.722], [9.707, 3.662, 8.966], [4.402, 8.761, 14.824], [0.046, 7.358, 6.734], [2.129, 5.212, 10.309], [9.085, 4.181, 10.347], [7.828, 9.237, 7.324], [9.556, 9.388, 22.349], [4.766, 4.023, 17.892], [2.78, 1.212, 12.435], [0.169, 0.638, 22.069], [6.888, 7.637, 23.44], [5.737, 2.388, 23.879], [4.297, 2.386, 22.36], [2.928, 9.379, 23.822], [9.469, 9.566, 20.105], [0.484, 5.888, 23.885], [9.404, 4.497, 18.137], [5.737, 5.891, 23.879], [2.295, 2.476, 18.305], [7.002, 0.622, 11.845], [6.889, 4.138, 23.445], [2.927, 5.882, 23.833], [1.501, 10.386, 18.67], [0.17, 4.136, 22.073], [9.554, 2.388, 22.352], [3.113, 0.698, 19.495], [2.891, 0.636, 21.874], [5.417, 4.136, 22.063], [2.928, 2.378, 23.838], [3.398, 2.445, 15.468], [9.555, 5.888, 22.348], [3.993, 2.393, 20.256], [0.485, 2.385, 23.889], [6.647, 9.944, 19.386], [9.369, 2.395, 20.29], [6.663, 0.198, 16.644], [1.484, 7.57, 15.982], [8.91, 4.342, 16.25], [10.379, 9.298, 18.411], [8.657, 6.039, 12.394], [8.131, 3.992, 19.76], [5.418, 7.634, 22.054], [4.3, 5.884, 22.359], [2.894, 7.624, 21.874], [8.176, 2.392, 23.817], [3.198, 7.634, 19.57], [0.615, 3.928, 15.96], [8.427, 0.557, 14.128], [1.637, 7.633, 23.458], [1.635, 4.133, 23.465], [8.145, 4.138, 21.86], [9.514, 5.757, 20.27], [3.387, 7.762, 16.194], [8.144, 0.642, 21.86], [6.885, 0.638, 23.443], [6.808, 5.44, 19.434], [8.187, 0.807, 19.792], [8.176, 9.388, 23.81], [3.339, 4.062, 19.38], [3.977, 9.409, 20.199], [8.594, 0.802, 16.23], [2.892, 4.126, 21.881], [0.486, 9.386, 23.886], [4.302, 9.384, 22.351], [1.214, 7.705, 19.227], [1.637, 0.634, 23.461], [9.267, 0.572, 18.077], [0.173, 7.638, 22.064], [5.789, 5.834, 17.884], [5.737, 9.388, 23.872], [8.177, 5.892, 23.812], [3.829, 6.557, 17.813], [8.147, 7.636, 21.857], [6.256, 7.887, 17.347], [4.052, 5.879, 20.183], [5.415, 0.638, 22.058], [10.375, 9.901, 14.267], [1.675, 2.323, 16.422], [0.064, 6.092, 18.847], [7.198, 5.431, 16.494], [8.13, 7.524, 15.727], [9.847, 2.482, 11.769], [3.577, 5.986, 15.071], [1.141, 5.817, 14.841], [9.608, 7.368, 17.804], [6.854, 8.139, 14.173], [7.103, 4.762, 11.658], [5.457, 2.275, 16.611], [7.855, 2.662, 16.057], [5.657, 9.663, 17.91], [3.768, 8.956, 17.81], [5.453, 4.51, 13.595], [1.619, 5.06, 18.886], [0.892, 3.742, 12.306], [4.543, 0.852, 18.015], [4.167, 2.609, 13.206], [9.396, 9.365, 16.075], [9.5, 5.872, 15.176], [7.146, 2.412, 19.009], [5.92, 1.635, 14.146]]}, "structure_after_r2SCAN": {"cell_angstrom": [10.5, 10.5, 29.0], "elements": "O O O O O Si Si O Si Si Si O Si Si O O O Si O Si Si O O Si Si Si O O O O O Si O O O O O O O O Si O O O Si O O O O O O O O Si O O O Si Si O Si Si Si O Si O Si O O O O O Hf O O O Hf O Hf O O O O O O O Hf O O O Hf Hf O O O O Hf O O O O O O Hf Hf O Hf O Hf O O Hf O O Hf Hf O O Hf O Hf O Hf O Hf O Hf O O Hf O Hf O O Hf O O O O O O O Hf Hf Nb O Y Y O Y O O Y Y O Nb O O O O O Y O O O O", "tags": "1010110000001111001011010011000100110011101000010101110010110100101101102112222212121122122122212121111111122221112221122112111222121212212112111111111111111111111111", "positions_angstrom": [[10.14, 7.872, 10.964], [6.463, 9.793, 5.111], [0.943, 6.367, 12.555], [7.145, 3.904, 5.492], [5.244, 6.85, 12.928], [9.327, 0.733, 8.824], [5.062, 9.721, 5.949], [4.737, 3.018, 6.035], [2.286, 0.317, 6.029], [1.471, 7.931, 7.298], [6.609, 5.971, 8.384], [3.157, 4.156, 7.765], [1.791, 5.123, 11.859], [9.916, 7.118, 12.371], [1.236, 8.092, 8.886], [3.158, 5.077, 12.78], [5.326, 6.929, 8.01], [5.747, 4.28, 6.227], [1.738, 9.588, 10.909], [3.699, 2.698, 7.225], [0.528, 8.886, 10.084], [4.861, 3.054, 11.101], [3.79, 0.089, 5.393], [4.47, 5.643, 13.647], [8.681, 3.822, 6.06], [6.807, 9.943, 8.378], [9.937, 9.981, 9.594], [5.246, 9.273, 12.206], [4.597, 8.189, 5.839], [6.177, 4.528, 7.778], [0.676, 4.201, 8.404], [4.143, 2.088, 10.026], [8.748, 3.639, 7.68], [8.982, 10.395, 5.172], [0.259, 1.16, 15.382], [9.795, 8.207, 13.583], [1.889, 9.407, 6.74], [8.011, 6.479, 7.664], [9.878, 2.097, 9.554], [7.707, 0.774, 8.778], [2.159, 4.068, 9.074], [4.516, 2.015, 8.444], [7.906, 2.896, 12.569], [9.978, 0.842, 7.388], [9.97, 1.032, 5.772], [5.452, 10.163, 7.488], [8.366, 7.775, 5.349], [2.545, 2.671, 9.852], [2.732, 6.909, 7.045], [1.729, 9.674, 13.607], [0.962, 0.732, 5.165], [0.224, 0.666, 12.31], [4.56, 0.552, 10.425], [1.788, 0.039, 12.222], [9.45, 2.54, 5.413], [2.49, 1.681, 6.902], [6.733, 5.876, 9.953], [7.912, 9.303, 5.69], [5.785, 10.201, 11.03], [6.434, 9.314, 9.814], [9.066, 6.73, 6.404], [5.514, 8.386, 13.526], [4.341, 6.862, 6.7], [4.889, 5.607, 5.795], [7.22, 1.485, 13.055], [9.337, 5.275, 5.722], [9.714, 3.689, 8.959], [4.368, 8.707, 14.609], [0.046, 7.358, 6.734], [2.148, 5.201, 10.287], [9.214, 4.29, 10.352], [7.828, 9.237, 7.324], [9.79, 9.763, 22.073], [4.922, 4.321, 17.703], [2.826, 1.216, 12.266], [0.403, 1.013, 21.793], [7.121, 8.013, 23.164], [5.97, 2.763, 23.603], [4.53, 2.761, 22.083], [3.162, 9.755, 23.546], [9.716, 10.009, 19.8], [0.718, 6.264, 23.609], [9.58, 4.887, 17.917], [5.97, 6.266, 23.603], [2.366, 2.886, 18.303], [6.942, 0.65, 11.685], [7.122, 4.514, 23.169], [3.161, 6.258, 23.557], [1.592, 10.969, 17.94], [0.403, 4.512, 21.796], [9.787, 2.764, 22.076], [3.157, 1.171, 19.307], [3.125, 1.012, 21.598], [5.65, 4.511, 21.787], [3.162, 2.754, 23.562], [3.33, 2.512, 15.432], [9.789, 6.264, 22.072], [4.227, 2.735, 20.002], [0.718, 2.761, 23.613], [6.772, 10.347, 19.256], [9.587, 2.741, 20.012], [6.567, 0.42, 16.538], [1.473, 7.282, 15.99], [9.002, 4.422, 16.1], [10.462, 9.682, 18.038], [8.685, 6.123, 12.429], [8.351, 4.358, 19.52], [5.652, 8.009, 21.778], [4.533, 6.259, 22.082], [3.128, 7.999, 21.597], [8.409, 2.767, 23.541], [3.296, 7.94, 19.311], [0.587, 3.795, 15.972], [8.442, 0.707, 13.875], [1.87, 8.009, 23.182], [1.868, 4.508, 23.189], [8.378, 4.513, 21.584], [9.754, 6.179, 20.001], [3.342, 7.839, 16.044], [8.378, 1.017, 21.584], [7.119, 1.014, 23.166], [7.004, 5.764, 19.247], [8.338, 1.18, 19.523], [8.409, 9.764, 23.534], [3.506, 4.451, 19.205], [4.16, 9.765, 19.836], [8.408, 0.917, 15.97], [3.126, 4.501, 21.605], [0.719, 9.761, 23.61], [4.535, 9.76, 22.075], [1.328, 8.194, 18.902], [1.87, 1.009, 23.184], [9.297, 0.927, 17.74], [0.406, 8.014, 21.788], [5.96, 6.14, 17.72], [5.97, 9.763, 23.596], [8.41, 6.267, 23.536], [3.948, 6.766, 17.629], [8.38, 8.011, 21.581], [6.275, 8.199, 17.384], [4.296, 6.249, 19.952], [5.648, 1.013, 21.781], [10.363, 10.117, 14.086], [1.674, 2.161, 16.491], [0.222, 6.497, 18.526], [7.365, 5.694, 16.33], [8.439, 7.607, 15.452], [9.916, 2.647, 11.778], [3.716, 6.02, 15.027], [1.352, 5.51, 14.8], [9.648, 7.768, 17.586], [6.956, 8.433, 14.186], [7.097, 4.902, 11.726], [5.47, 2.557, 16.459], [7.838, 2.827, 15.812], [5.614, 9.913, 17.916], [3.73, 9.161, 17.546], [5.481, 4.41, 13.658], [1.825, 5.558, 18.772], [1.029, 3.845, 12.459], [4.52, 1.141, 17.845], [4.104, 2.609, 13.179], [9.405, 9.585, 15.894], [9.702, 5.808, 14.947], [7.326, 2.809, 18.77], [5.911, 1.66, 13.979]]}, "run_times": ["melt and quench of 2 cells with the learned potential PET-MAD, 64 runs (166 atoms): 2,129 to 5,341 s each on 4 vCPUs (AMD EPYC, Intel Xeon).", "r²SCAN relaxation, 128 runs (166 atoms): 112 to 781 s each on 16 vCPUs (AMD EPYC, Intel Xeon).", "HSE06 single point, 4 runs (166 atoms): 390 to 720 s each on 16 vCPUs (AMD EPYC, Intel Xeon)."]}